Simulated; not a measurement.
{"defect": "a vacancy of In", "place": "9.3 Å into the In₀.₅Ga₀.₅As from interface 2, the lower cation-terminated (001) face of In₀.₅Ga₀.₅As under Al₂O₃", "stack": "Al₂O₃ on cation-terminated In₀.₅Ga₀.₅As(001)", "series": ["the In vacancy in a stack of Al₂O₃ on cation-terminated In₀.₅Ga₀.₅As(001), by its depth at interface 2, the lower cation-terminated (001) face of In₀.₅Ga₀.₅As under Al₂O₃"], "model": "The clean cell has 262 atoms and is 11.8 × 11.7 Å in the plane. It repeats 19 Å of In₀.₅Ga₀.₅As and 13 Å of amorphous Al₂O₃, with no vacuum. The cell is a periodic stack of 19 Å of In₀.₅Ga₀.₅As(001), at its own r²SCAN lattice in the plane, and 13 Å of amorphous Al₂O₃, of about 3.2 g/cm³. The alloy is ordered, with In and Ga in alternate planes that are normal to the interface. The channel's two faces have 19 In–O, 14 Ga–O and 2 Ga–H bonds. The film has just enough oxygen to close every shell. The learned potentials NEP89 and PET-MAD melted the film and cooled it over about 140 ps, with restraints that kept the faces' chosen bonds, the layers and a small dipole, and kept it from crystallising. It was chosen from several such quenches for a clean gap and a weak field in the channel, in r²SCAN. r²SCAN made and undid 12 defects in it, to let it settle, and relaxed its atoms and its period. A real interface has many local structures, and this is only one model. The disorder of so small a cell leaves a built-in field of about 0.5 V/nm in the film, in HSE06, which shifts its levels with depth.", "method": "Plane-wave PAW DFT in our DFT code, with waves that fade out about a cutoff of 510 eV and end at 561, the one k-point (¼, ¼, ¼) and 0.01 eV of Gaussian smearing. The meta-GGA r²SCAN and the screened hybrid HSE06 each relaxed all the atoms, at a fixed lattice. The learned potential PET-MAD, which knows no charge, relaxed 68 starts near this site and proposed 31 forms. Rough neutral single points, and then the relaxed states' orbitals, suggested which charges could be stable with the Fermi level between about -0.3 and 1.1 eV on HSE06's scale below. No charge past ±4 was tried, nor past ±2 in a cell that differs from the clean one only by an O atom or an added H. r²SCAN relaxed the likeliest forms, and some that were built by rule, with the charge +3, +2, +1, 0, −1, −2 or −3. In each charge that it held, it also relaxed any new form among the lowest two that another learned potential found from those forms and 32 or more distortions. That search had two rounds, whose starts and forms are counted together, repeats included. The second had more and other distortions, and handed up to twice as many forms to r²SCAN. HSE06 relaxed the lowest of them and further starts, with the charge +3, +2, +1, 0, −1, −2 or −3. Each charge's lowest state was then solved again, in every functional, with a free spin and a search for lower electronic states. A charge counts only if it stays at the defect. Its periodic images are removed by this study's own solution of Komsa and Pasquarello's model, with a Gaussian charge and a fitted dipole between layers of calculated permittivity, lined up at the far atoms. As a check, HSE06 relaxed each state again in a cell of twice the area, without that search. A layer's band edges are calculated apart, in the same functional on a k-mesh, and lined up by the potential at its inner atoms. They are the bulk material's, and lack a thin layer's confinement, though a monolayer's are those of the lone sheet. A crystal's have r²SCAN's shift from spin–orbit coupling, which nothing else has, and a glass's lie in the tails of its bands. No energy has vibrations or temperature.", "known_errors": "Against 10 measured levels of dangling bonds at Si and SiC under SiO₂, HSE06 was 0.58 eV off on average (28% of the gap). That failed our check, as it did no better between like cases than predicting no change. On Si its +1/0 levels were on average 0.31 eV too low (28%), and its 0/−1 levels 0.13 eV too high (12%). On SiC those of a C adatom over a second-layer C, which may not be the measured centre, were 2.01 eV too high (62%). Against 46 measured levels of main-group defects in bulk crystals, placed in the middle of such stacks' channels, HSE06 gave a value for 43, and was 0.13 eV off on average (7% of the gap). That missed our marks, but beat predicting no change between like cases. Against 24 measured levels of transition metals placed likewise, HSE06 was 0.18 eV off on average (13% of the gap). That passed our check. Against 9 measured levels in insulators, which are less surely assigned, HSE06 gave a value for 7, and was 0.54 eV off on average (8% of the insulator's calculated gap), mostly too low. That missed our marks, but beat predicting no change between like cases. Against 36 measured valence offsets at insulators, HSE06 was 0.73 eV off on average (36% of their size), mostly too low. That missed our marks, but beat predicting no change between like cases. HSE06's isotropic hyperfine couplings were a median of 22% from 9 measured ones. That missed our marks, but beat predicting no change between like cases. This stack's HSE06 barrier for holes from In₀.₅Ga₀.₅As into amorphous Al₂O₃, as a mean over its interfaces, is 0.50 eV (19%) under one laboratory's measurement. This stack's HSE06 barrier for electrons from the valence edge of In₀.₅Ga₀.₅As into amorphous Al₂O₃, as a mean over its interfaces, is 0.08 eV (2%) under the median of 2 laboratories' measurements. A 4×4 k-mesh moved r²SCAN's formation energies of seven defects by up to 0.03 eV (about 1%) in a stack on Si that is 12 Å wide, and a Si vacancy's by 0.18 eV (about 5%) in one of 11 Å. The search for forms had one round unless the method says two, and it can miss a lower one, above all in a glass. After one round, a harder search put some charge over 0.1 eV lower in r²SCAN in 18 of 70 random defects, by 0.55 eV on average (19% of those formation energies) and up to 1.3. After two, a third round did so in 8 of 50 others, by 0.47 eV on average (23% of those formation energies) and up to 1.0. A state with fewer than two unpaired electrons had our DFT code's light search for lower electronic states, and its standard one lowered none of 180 such states. In 139 defects, VASP's r²SCAN levels on the same structures differed by 0.02 eV on average (0.8% of the first layer's HSE06 gap).", "notes": ["In HSE06's charge +3, +2, +1 and 0 a neighbouring As has moved into the vacant site and left its own, which makes another defect. So a level between such a charge and another joins two different defects.", "In charge +2 the atoms ended in different forms in HSE06 and r²SCAN, so part of their difference is one of structure.", "A cell of twice the area moves HSE06's energy of charge 0 by +0.17 eV, so the values aren't converged to better than that.", "At a level outside the gap of In₀.₅Ga₀.₅As, one of the two charges would in time give its carrier to those bands. It stays at the defect here, since this thin cell's gap is wider or its own atoms hold it."], "conventions": "Edges, levels and orbitals count from each functional's own valence edge of In₀.₅Ga₀.₅As, where that layer comes nearest to the defect. A formation energy has the Fermi level there, and exchanges atoms with tetragonal In. A solid element has its r²SCAN structure, a dense k-mesh, and no spin unless it's Cr, Mn, Fe, Co or Ni. A hybrid's energy for a metal is a doubtful zero, as the program often warned there of an unstable state, and its search lowered Co and Ni by 0.1 to 0.3 eV an atom. Atoms keep their numbers in the clean stack. The near atoms' places count from the defect's centre, with z across the layers. Each is at its periodic image nearest that, so a bond may cross the cell's edge. An IAO charge is an atom's charge in our DFT code's intrinsic atomic orbitals. A distortion includes any shift of whole layers against each other, which so small a cell can exaggerate.", "the_site_in_the_clean_stack_in_HSE06": {"atoms": [{"atom": "In51", "bonds_angstrom": ["As 2.615", "As 2.616", "As 2.620", "As 2.620"], "bond_angles_degrees": [104.6, 106.1, 111.0, 111.5, 111.9, 112.0], "iao_charge": 0.24}], "distances_between_its_neighbours_angstrom": [4.14, 4.18, 4.32, 4.32, 4.34, 4.34]}, "band_edges_eV": {"HSE06": {"In₀.₅Ga₀.₅As": {"valence": 0.0, "conduction": 0.52}, "amorphous Al₂O₃": {"valence": -1.87, "conduction": 3.56}}, "HISS": {"In₀.₅Ga₀.₅As": {"valence": 0.0, "conduction": 0.84}, "amorphous Al₂O₃": {"valence": -2.35, "conduction": 4.15}}, "TASK": {"In₀.₅Ga₀.₅As": {"valence": 0.0, "conduction": 0.83}, "amorphous Al₂O₃": {"valence": -1.39, "conduction": 4.73}}, "r²SCAN": {"In₀.₅Ga₀.₅As": {"valence": 0.0, "conduction": 0.19}, "amorphous Al₂O₃": {"valence": -1.27, "conduction": 3.11}}, "G₀W₀ from HSE06, in the bulk crystal, on HSE06's scale, with no like correction to the defect's levels": {"known_error": "G₀W₀'s edges aren't shown to be better than the hybrids'. It has no vertex terms or vibrations, its gap of Si is 1.41 eV, or 26% over the 1.12 measured at room temperature, and a start from r²SCAN made seven crystals' gaps 6 to 15% narrower.", "In₀.₅Ga₀.₅As": {"valence": -0.53, "conduction": 0.14}}}, "lowest held charges as the Fermi level rises through the gap of In₀.₅Ga₀.₅As": {"HSE06": ["+3", "+1", "−2"], "HISS": ["+3", "+1", "−2"], "TASK": ["+1", "−1", "−2", "−3"], "r²SCAN": ["+1", "−1", "−2"]}, "charge_transition_levels": [{"charges": "+3/+2", "eV": {"HSE06": 0.41, "HISS": 0.54, "TASK": 0.13, "r²SCAN": -0.04}, "against In₀.₅Ga₀.₅As": {"in the gap": ["HSE06", "HISS", "TASK"], "under the valence edge": ["r²SCAN"]}, "in_HSE06": {"both_charges_can_be_the_lowest": false, "mass_weighted_distortion_angstrom_root_u": 9.3, "note": "The two charges differ in their bonds, so the distortion and any relaxation energy include that rebonding, which may have a barrier.", "from the edges of In₀.₅Ga₀.₅As, eV": {"over_valence": 0.41, "under_conduction": 0.11}, "from the edges of amorphous Al₂O₃, eV": {"over_valence": 2.28, "under_conduction": 3.16}, "at the fixed atoms of charge +3": {"vertical_level_eV": 0.87, "relaxation_energy_eV": 0.46}, "at the fixed atoms of charge +2": {"vertical_level_eV": -0.22, "relaxation_energy_eV": 0.63}, "eV in a cell of twice the area": 0.31}}, {"charges": "+3/+1", "eV": {"HSE06": 0.11, "HISS": 0.3, "TASK": -0.16, "r²SCAN": -0.22}, "against In₀.₅Ga₀.₅As": {"in the gap": ["HSE06", "HISS"], "under the valence edge": ["TASK", "r²SCAN"]}, "in_HSE06": {"both_charges_can_be_the_lowest": true, "mass_weighted_distortion_angstrom_root_u": 34.6, "note": "The two charges differ in their bonds, so the distortion and any relaxation energy include that rebonding, which may have a barrier.", "from the edges of In₀.₅Ga₀.₅As, eV": {"over_valence": 0.11, "under_conduction": 0.41}, "from the edges of amorphous Al₂O₃, eV": {"over_valence": 1.98, "under_conduction": 3.46}, "eV in a cell of twice the area": 0.12}}, {"charges": "+2/+1", "eV": {"HSE06": -0.19, "HISS": 0.06, "TASK": -0.45, "r²SCAN": -0.39}, "against In₀.₅Ga₀.₅As": {"under the valence edge": ["HSE06", "TASK", "r²SCAN"], "in the gap": ["HISS"]}, "in_HSE06": {"both_charges_can_be_the_lowest": false, "mass_weighted_distortion_angstrom_root_u": 33.4, "note": "The two charges differ in their bonds, so the distortion and any relaxation energy include that rebonding, which may have a barrier.", "from the edges of In₀.₅Ga₀.₅As, eV": {"over_valence": -0.19, "under_conduction": 0.71}, "from the edges of amorphous Al₂O₃, eV": {"over_valence": 1.68, "under_conduction": 3.75}, "at the fixed atoms of charge +2": {"vertical_level_eV": 0.65, "relaxation_energy_eV": 0.84}, "eV in a cell of twice the area": -0.07}}, {"charges": "+1/0", "eV": {"HSE06": 0.69, "HISS": 0.93, "TASK": 0.6, "r²SCAN": 0.42}, "against In₀.₅Ga₀.₅As": {"over the conduction edge": ["HSE06", "HISS", "r²SCAN"], "in the gap": ["TASK"]}, "in_HSE06": {"both_charges_can_be_the_lowest": false, "mass_weighted_distortion_angstrom_root_u": 8.4, "note": "The two charges differ in their bonds, so the distortion and any relaxation energy include that rebonding, which may have a barrier.", "from the edges of In₀.₅Ga₀.₅As, eV": {"over_valence": 0.69, "under_conduction": -0.17}, "from the edges of amorphous Al₂O₃, eV": {"over_valence": 2.57, "under_conduction": 2.87}, "at the fixed atoms of charge 0": {"vertical_level_eV": 0.23, "relaxation_energy_eV": 0.46}, "eV in a cell of twice the area": 0.71}}, {"charges": "+1/−1", "eV": {"HSE06": 0.47, "HISS": 0.56, "TASK": 0.18, "r²SCAN": 0.16}, "against In₀.₅Ga₀.₅As": {"in the gap": ["HSE06", "HISS", "TASK", "r²SCAN"]}}, {"charges": "+1/−2", "eV": {"HSE06": 0.43, "HISS": 0.56, "TASK": 0.22, "r²SCAN": 0.17}, "against In₀.₅Ga₀.₅As": {"in the gap": ["HSE06", "HISS", "TASK", "r²SCAN"]}, "in_HSE06": {"both_charges_can_be_the_lowest": true, "mass_weighted_distortion_angstrom_root_u": 23.2, "note": "The two charges differ in their bonds, so the distortion and any relaxation energy include that rebonding, which may have a barrier.", "from the edges of In₀.₅Ga₀.₅As, eV": {"over_valence": 0.43, "under_conduction": 0.09}, "from the edges of amorphous Al₂O₃, eV": {"over_valence": 2.31, "under_conduction": 3.13}, "eV in a cell of twice the area": 0.41}}, {"charges": "0/−1", "eV": {"HSE06": 0.25, "HISS": 0.19, "TASK": -0.23, "r²SCAN": -0.09}, "against In₀.₅Ga₀.₅As": {"in the gap": ["HSE06", "HISS"], "under the valence edge": ["TASK", "r²SCAN"]}, "in_HSE06": {"both_charges_can_be_the_lowest": false, "mass_weighted_distortion_angstrom_root_u": 22.1, "note": "The two charges differ in their bonds, so the distortion and any relaxation energy include that rebonding, which may have a barrier.", "from the edges of In₀.₅Ga₀.₅As, eV": {"over_valence": 0.25, "under_conduction": 0.27}, "from the edges of amorphous Al₂O₃, eV": {"over_valence": 2.12, "under_conduction": 3.32}, "at the fixed atoms of charge 0": {"vertical_level_eV": 0.84, "relaxation_energy_eV": 0.6}, "eV in a cell of twice the area": 0.19}}, {"charges": "−1/−2", "eV": {"HSE06": 0.36, "HISS": 0.56, "TASK": 0.3, "r²SCAN": 0.18}, "against In₀.₅Ga₀.₅As": {"in the gap": ["HSE06", "HISS", "TASK", "r²SCAN"]}, "in_HSE06": {"both_charges_can_be_the_lowest": false, "mass_weighted_distortion_angstrom_root_u": 4.1, "from the edges of In₀.₅Ga₀.₅As, eV": {"over_valence": 0.36, "under_conduction": 0.16}, "from the edges of amorphous Al₂O₃, eV": {"over_valence": 2.23, "under_conduction": 3.21}, "at the fixed atoms of charge −1": {"vertical_level_eV": 0.55, "relaxation_energy_eV": 0.2}, "at the fixed atoms of charge −2": {"vertical_level_eV": 0.17, "relaxation_energy_eV": 0.19}, "eV in a cell of twice the area": 0.32}}, {"charges": "−2/−3", "eV": {"HSE06": 0.64, "HISS": 0.86, "TASK": 0.61, "r²SCAN": 0.46}, "against In₀.₅Ga₀.₅As": {"over the conduction edge": ["HSE06", "HISS", "r²SCAN"], "in the gap": ["TASK"]}, "in_HSE06": {"both_charges_can_be_the_lowest": true, "mass_weighted_distortion_angstrom_root_u": 4.1, "from the edges of In₀.₅Ga₀.₅As, eV": {"over_valence": 0.64, "under_conduction": -0.12}, "from the edges of amorphous Al₂O₃, eV": {"over_valence": 2.51, "under_conduction": 2.93}, "at the fixed atoms of charge −2": {"vertical_level_eV": 0.93, "relaxation_energy_eV": 0.29}, "at the fixed atoms of charge −3": {"vertical_level_eV": 0.46, "relaxation_energy_eV": 0.18}, "eV in a cell of twice the area": 0.54}}], "U = E(q+1) + E(q−1) − 2E(q), in eV, by q": {"+2": {"HSE06": -0.6, "HISS": -0.48, "TASK": -0.58, "r²SCAN": -0.35}, "+1": {"HSE06": 0.88, "HISS": 0.87, "TASK": 1.04, "r²SCAN": 0.81}, "0": {"HSE06": -0.44, "HISS": -0.74, "TASK": -0.83, "r²SCAN": -0.5}, "−1": {"HSE06": 0.11, "HISS": 0.37, "TASK": 0.54, "r²SCAN": 0.27}, "−2": {"HSE06": 0.28, "HISS": 0.31, "TASK": 0.31, "r²SCAN": 0.28}}, "charge_states": [{"charge": "+3", "formation_energy_eV": {"HSE06": 2.73, "HISS": 2.85, "r²SCAN": 3.64}, "in_HSE06": {"net_spin_moment_mu_B": 0, "atoms": [{"atom": "As59", "bonds_angstrom": {"As48": 2.483, "Ga68": 2.519, "Ga50": 2.547, "In65": 2.678}, "bond_angles_degrees": [106.7, 106.8, 107.5, 108.3, 110.8, 116.2], "iao_charge": -0.05, "iao_charge_in_the_clean_stack": -0.17}, {"atom": "As48", "bonds_angstrom": {"As59": 2.483, "As43": 2.484, "As64": 2.512}, "bond_angles_degrees": [102.6, 104.8, 105.3], "iao_charge": 0.09, "iao_charge_in_the_clean_stack": -0.17}, {"atom": "As64", "bonds_angstrom": {"As48": 2.512, "Ga72": 2.549, "Ga56": 2.55, "In67": 2.679}, "bond_angles_degrees": [105.1, 109.1, 109.1, 109.3, 110.5, 113.5], "iao_charge": -0.05, "iao_charge_in_the_clean_stack": -0.17}, {"atom": "As43", "bonds_angstrom": {"As48": 2.484, "Ga36": 2.521, "Ga52": 2.523, "In35": 2.678}, "bond_angles_degrees": [104.3, 106.8, 107.8, 109.3, 110.8, 117.0], "iao_charge": -0.04, "iao_charge_in_the_clean_stack": -0.17}, {"atom": "In33", "bonds_angstrom": {"As27": 2.558, "As30": 2.571, "As41": 2.578}, "bond_angles_degrees": [113.0, 119.9, 120.2], "iao_charge": 0.39, "iao_charge_in_the_clean_stack": 0.25}, {"atom": "Ga40", "bonds_angstrom": {"As32": 2.402, "As31": 2.408, "As47": 2.424}, "bond_angles_degrees": [116.9, 117.8, 121.4], "iao_charge": 0.24, "iao_charge_in_the_clean_stack": 0.11}, {"atom": "Ga54", "bonds_angstrom": {"As62": 2.404, "As63": 2.409, "As45": 2.418}, "bond_angles_degrees": [117.2, 119.3, 119.7], "iao_charge": 0.23, "iao_charge_in_the_clean_stack": 0.11}], "distances_across_the_defect_angstrom": {"As59–As48": 2.48, "As48–As43": 2.48, "As48–As64": 2.51, "As59–As43": 3.88, "As64–As43": 3.96, "As59–As64": 3.97}, "new_bonds_angstrom": {"Ga8–O175": 2.15, "As43–As48": 2.48, "As48–As59": 2.48, "As48–As64": 2.51, "O165–Al213": 2.1, "Al220–O228": 1.98}, "broken_bonds_angstrom": {"In33–As48": 4.36, "Ga40–As48": 4.6, "As48–Ga54": 4.54}, "largest_move_of_a_host_atom_angstrom": {"within 5 Å": 2.47, "beyond": 0.59}, "localised_orbitals": [{"eV": 0.82, "spin": "both", "filling": 0.0, "share_on_the_near_atoms": 0.59, "largest_shares": {"In33": 0.15, "Ga54": 0.1, "As48": 0.08, "Ga40": 0.06}}, {"eV": 1.67, "spin": "both", "filling": 0.0, "share_on_the_near_atoms": 0.48, "largest_shares": {"As48": 0.11, "As43": 0.05, "Ga52": 0.04, "Ga40": 0.03}}], "included_correction_for_periodic_images_eV": 0.28, "near_atoms_angstrom": {"As48": [-0.03, 0.1, -0.11], "As64": [-1.39, -1.39, 1.38], "As59": [1.51, 1.32, 1.4], "As43": [1.5, -1.44, -1.32], "Ga36": [2.89, -0.02, -2.87], "Ga56": [-2.87, -2.9, -0.05], "Ga72": [-2.87, 0.0, 2.93], "Ga50": [2.94, 2.88, 0.0], "Ga68": [2.95, -0.1, 2.91], "In65": [0.02, 2.86, 3.0], "Ga52": [2.96, -2.94, 0.08], "In35": [0.01, -2.94, -2.97], "In67": [0.09, -2.91, 3.01], "In33": [0.21, 3.18, -3.2], "Ga54": [-3.24, 3.28, 0.35], "Ga40": [-3.27, -0.38, -3.35], "As63": [-4.31, 1.43, 1.47], "As47": [-4.34, -1.47, -1.47], "As27": [1.53, 1.35, -4.4], "As41": [1.6, 4.42, -1.42], "As62": [-1.53, 4.45, 1.56], "As32": [-1.59, -1.61, -4.56], "As45": [-4.37, 4.39, -1.48], "As31": [-4.33, 1.44, -4.52], "As30": [-1.71, 4.4, -4.4]}}, "change of HSE06's formation energy in a cell of twice the area, eV": 0.12, "higher_forms_without_the_electronic_search": {"r²SCAN": [{"eV_higher": 0.03, "net_spin_moment_mu_B": 0, "new_bonds_angstrom": {"As43–As48": 2.49, "As43–As59": 2.52, "As43–As64": 2.49}, "broken_bonds_angstrom": {"In35–As43": 4.38, "Ga36–As43": 4.52, "As43–Ga52": 4.55}}]}}, {"charge": "+2", "formation_energy_eV": {"HSE06": 3.14, "HISS": 3.39, "r²SCAN": 3.6}, "in_HSE06": {"net_spin_moment_mu_B": 1, "atoms": [{"atom": "As59", "bonds_angstrom": {"As48": 2.489, "Ga68": 2.515, "Ga50": 2.558, "In65": 2.67}, "bond_angles_degrees": [106.5, 106.8, 107.0, 108.3, 112.0, 115.8], "iao_charge": -0.05, "iao_charge_in_the_clean_stack": -0.17}, {"atom": "As48", "bonds_angstrom": {"As43": 2.488, "As59": 2.489, "As64": 2.532}, "bond_angles_degrees": [102.2, 104.7, 105.7], "iao_charge": 0.12, "iao_charge_in_the_clean_stack": -0.17}, {"atom": "As64", "bonds_angstrom": {"As48": 2.532, "Ga72": 2.536, "Ga56": 2.546, "In67": 2.668}, "bond_angles_degrees": [105.6, 109.1, 109.1, 109.4, 110.0, 113.5], "iao_charge": -0.06, "iao_charge_in_the_clean_stack": -0.17}, {"atom": "As43", "bonds_angstrom": {"As48": 2.488, "Ga52": 2.523, "Ga36": 2.523, "In35": 2.678}, "bond_angles_degrees": [104.7, 106.4, 107.2, 108.8, 111.6, 117.3], "iao_charge": -0.05, "iao_charge_in_the_clean_stack": -0.17}, {"atom": "In33", "bonds_angstrom": {"As27": 2.654, "As41": 2.665, "As30": 2.671}, "bond_angles_degrees": [98.7, 106.4, 107.4], "iao_charge": 0.12, "iao_charge_in_the_clean_stack": 0.25}, {"atom": "Ga40", "bonds_angstrom": {"As32": 2.404, "As31": 2.411, "As47": 2.432}, "bond_angles_degrees": [116.8, 117.0, 121.2], "iao_charge": 0.23, "iao_charge_in_the_clean_stack": 0.11}, {"atom": "Ga54", "bonds_angstrom": {"As62": 2.41, "As45": 2.418, "As63": 2.427}, "bond_angles_degrees": [115.8, 118.6, 119.0], "iao_charge": 0.21, "iao_charge_in_the_clean_stack": 0.11}], "distances_across_the_defect_angstrom": {"As48–As43": 2.49, "As59–As48": 2.49, "As48–As64": 2.53, "As59–As43": 3.87, "As64–As43": 3.97, "As59–As64": 4.0}, "new_bonds_angstrom": {"As43–As48": 2.49, "As48–As59": 2.49, "As48–As64": 2.53, "Al220–O228": 2.07}, "broken_bonds_angstrom": {"In33–As48": 3.76, "Ga40–As48": 4.56, "As48–Ga54": 4.46}, "largest_move_of_a_host_atom_angstrom": {"within 5 Å": 2.47, "beyond": 0.46}, "hirshfeld_spins": {"In33": 0.39, "As30": 0.08}, "hyperfine_couplings_MHz": [{"atom": "In33", "isotope": "In-115", "isotropic": 2950.6, "principal_values": [2843.7, 2850.2, 3157.9]}, {"atom": "As48", "isotope": "As-75", "isotropic": 584.9, "principal_values": [568.6, 590.5, 595.6]}, {"atom": "As30", "isotope": "As-75", "isotropic": 94.2, "principal_values": [66.2, 68.7, 147.7]}, {"atom": "As64", "isotope": "As-75", "isotropic": 92.5, "principal_values": [76.7, 78.3, 122.7]}], "localised_orbitals": [{"eV": -0.18, "spin": "up", "filling": 1.0, "share_on_the_near_atoms": 0.51, "largest_shares": {"In33": 0.31, "As30": 0.08, "As41": 0.05, "As27": 0.05}}, {"eV": 0.63, "spin": "down", "filling": 0.0, "share_on_the_near_atoms": 0.56, "largest_shares": {"In33": 0.26, "Ga54": 0.07, "As30": 0.06, "As48": 0.06}}, {"eV": 1.69, "spin": "up", "filling": 0.0, "share_on_the_near_atoms": 0.4, "largest_shares": {"As48": 0.1, "As64": 0.06, "In7": 0.04, "Ga52": 0.03}}], "included_correction_for_periodic_images_eV": 0.15, "near_atoms_angstrom": {"As48": [-0.03, 0.11, -0.12], "As64": [-1.39, -1.4, 1.38], "As59": [1.53, 1.34, 1.39], "As43": [1.51, -1.43, -1.33], "In33": [-0.2, 2.8, -2.74], "Ga56": [-2.86, -2.9, -0.05], "Ga36": [2.89, 0.01, -2.88], "Ga72": [-2.86, 0.0, 2.91], "Ga68": [2.95, -0.09, 2.89], "In65": [0.03, 2.86, 2.98], "Ga50": [2.94, 2.93, -0.03], "In35": [0.01, -2.95, -2.95], "Ga52": [2.97, -2.94, 0.07], "In67": [0.09, -2.91, 3.0], "Ga54": [-3.16, 3.26, 0.28], "Ga40": [-3.23, -0.34, -3.33], "As63": [-4.28, 1.44, 1.45], "As27": [1.49, 1.45, -4.28], "As47": [-4.33, -1.47, -1.47], "As41": [1.56, 4.36, -1.49], "As62": [-1.51, 4.46, 1.54], "As32": [-1.58, -1.59, -4.54], "As45": [-4.36, 4.4, -1.48], "As30": [-1.63, 4.39, -4.33], "As31": [-4.32, 1.46, -4.5]}}, "change of HSE06's formation energy in a cell of twice the area, eV": 0.02, "higher_forms_without_the_electronic_search": {"r²SCAN": [{"eV_higher": 0.06, "net_spin_moment_mu_B": 1, "new_bonds_angstrom": {"As43–As48": 2.5, "As48–As59": 2.5, "As48–As64": 2.54}, "broken_bonds_angstrom": {"In33–As48": 3.74, "Ga40–As48": 4.53, "As48–Ga54": 4.45}}, {"eV_higher": 0.11, "net_spin_moment_mu_B": 1, "new_bonds_angstrom": {"As43–As48": 2.49, "As43–As59": 2.54, "As43–As64": 2.5}, "broken_bonds_angstrom": {"In35–As43": 3.76, "Ga36–As43": 4.49, "As43–Ga52": 4.5}}]}}, {"charge": "+1", "formation_energy_eV": {"HSE06": 2.95, "HISS": 3.45, "r²SCAN": 3.21}, "in_HSE06": {"net_spin_moment_mu_B": 0, "atoms": [{"atom": "As59", "bonds_angstrom": {"As64": 2.468, "Ga50": 2.518, "Ga68": 2.524, "In65": 2.676}, "bond_angles_degrees": [103.2, 105.0, 105.5, 110.3, 113.9, 117.8], "iao_charge": -0.06, "iao_charge_in_the_clean_stack": -0.17}, {"atom": "As48", "bonds_angstrom": {"As64": 2.517, "Ga54": 2.55, "Ga40": 2.552, "In33": 2.658}, "bond_angles_degrees": [107.0, 108.1, 109.2, 109.7, 110.1, 112.6], "iao_charge": -0.06, "iao_charge_in_the_clean_stack": -0.17}, {"atom": "As64", "bonds_angstrom": {"As59": 2.468, "As43": 2.495, "As48": 2.517}, "bond_angles_degrees": [103.0, 105.6, 106.5], "iao_charge": 0.12, "iao_charge_in_the_clean_stack": -0.17}, {"atom": "As43", "bonds_angstrom": {"As64": 2.495, "Ga36": 2.504, "Ga52": 2.542, "In35": 2.677}, "bond_angles_degrees": [104.6, 107.2, 107.8, 109.3, 111.4, 115.8], "iao_charge": -0.05, "iao_charge_in_the_clean_stack": -0.17}, {"atom": "Ga56", "bonds_angstrom": {"As61": 2.5, "As46": 2.502, "As47": 2.598, "In67": 3.013}, "bond_angles_degrees": [99.1, 99.4, 102.6, 102.9, 107.1, 142.5], "iao_charge": 0.01, "iao_charge_in_the_clean_stack": 0.1}, {"atom": "In67", "bonds_angstrom": {"As57": 2.699, "As78": 2.702, "As75": 2.838, "Ga56": 3.013}, "bond_angles_degrees": [89.3, 93.6, 101.5, 103.2, 103.5, 157.2], "iao_charge": 0.15, "iao_charge_in_the_clean_stack": 0.24}, {"atom": "Ga72", "bonds_angstrom": {"As80": 2.395, "As63": 2.417, "As79": 2.417}, "bond_angles_degrees": [115.1, 115.7, 123.8], "iao_charge": 0.21, "iao_charge_in_the_clean_stack": 0.1}], "distances_across_the_defect_angstrom": {"As59–As64": 2.47, "As64–As43": 2.49, "As48–As64": 2.52, "As59–As43": 3.88, "As59–As48": 3.97, "As48–As43": 4.01}, "new_bonds_angstrom": {"As43–As64": 2.49, "As48–As64": 2.52, "Ga56–In67": 3.01, "As59–As64": 2.47}, "broken_bonds_angstrom": {"Ga56–As64": 3.93, "As64–In67": 3.62, "As64–Ga72": 4.59}, "largest_move_of_a_host_atom_angstrom": {"within 5 Å": 2.55, "beyond": 0.21}, "included_correction_for_periodic_images_eV": 0.05, "near_atoms_angstrom": {"As64": [0.04, -0.08, 0.11], "As48": [-1.36, 1.39, -1.37], "As59": [1.57, 1.45, 1.3], "As43": [1.58, -1.34, -1.4], "In67": [-0.51, -2.79, 2.43], "Ga56": [-2.61, -2.98, 0.29], "Ga68": [2.83, -0.1, 2.85], "Ga40": [-2.83, -0.08, -2.86], "Ga54": [-2.82, 2.91, 0.06], "In65": [0.0, 2.91, 2.9], "In35": [0.06, -2.94, -2.93], "Ga52": [2.95, -2.93, 0.03], "In33": [0.1, 2.96, -2.94], "Ga36": [3.05, 0.06, -2.88], "Ga50": [3.05, 2.94, -0.08], "As47": [-4.09, -1.52, -1.28], "Ga72": [-3.26, 0.26, 3.27], "As75": [1.33, -1.54, 4.2], "As63": [-4.31, 1.47, 1.47], "As57": [1.51, -4.31, 1.47], "As46": [-1.51, -4.42, -1.44], "As80": [-1.57, 1.47, 4.46], "As61": [-4.29, -4.4, 1.48], "As78": [-1.58, -4.35, 4.37], "As79": [-4.34, -1.52, 4.5]}}, "change of HSE06's formation energy in a cell of twice the area, eV": 0.14, "higher_forms_without_the_electronic_search": {"HSE06": [{"eV_higher": 0.03, "net_spin_moment_mu_B": 0, "new_bonds_angstrom": {"As43–As64": 2.49, "As48–As64": 2.52, "As59–As64": 2.48, "In67–Ga72": 3.05}, "broken_bonds_angstrom": {"Ga56–As64": 4.53, "As64–In67": 3.66, "As64–Ga72": 3.99}}], "r²SCAN": [{"eV_higher": 0.03, "net_spin_moment_mu_B": 0, "new_bonds_angstrom": {"As43–As64": 2.5, "As48–As64": 2.54, "As59–As64": 2.49, "In67–Ga72": 3.06}, "broken_bonds_angstrom": {"Ga56–As64": 4.51, "As64–In67": 3.62, "As64–Ga72": 3.99}}, {"eV_higher": 0.09, "net_spin_moment_mu_B": 0, "new_bonds_angstrom": {"In33–Ga54": 2.92, "As43–As48": 2.48, "As48–As59": 2.5, "As48–As64": 2.52}, "broken_bonds_angstrom": {"In33–As48": 3.68, "Ga40–As48": 4.61, "As48–Ga54": 3.96}}, {"eV_higher": 0.29, "net_spin_moment_mu_B": 0, "new_bonds_angstrom": {"In35–Ga36": 2.94, "As43–As48": 2.49, "As43–As59": 2.52, "As43–As64": 2.49}, "broken_bonds_angstrom": {"In35–As43": 3.68, "Ga36–As43": 3.94, "As43–Ga52": 4.56}}, {"eV_higher": 0.83, "net_spin_moment_mu_B": 0}]}}, {"charge": "0", "formation_energy_eV": {"HSE06": 3.64, "HISS": 4.38, "r²SCAN": 3.62}, "in_HSE06": {"net_spin_moment_mu_B": 1, "atoms": [{"atom": "As59", "bonds_angstrom": {"As64": 2.477, "Ga50": 2.523, "Ga68": 2.536, "In65": 2.685}, "bond_angles_degrees": [103.9, 104.6, 105.9, 110.1, 113.4, 117.9], "iao_charge": -0.06, "iao_charge_in_the_clean_stack": -0.17}, {"atom": "As48", "bonds_angstrom": {"As64": 2.518, "Ga40": 2.549, "Ga54": 2.556, "In33": 2.652}, "bond_angles_degrees": [107.6, 108.7, 109.2, 109.3, 109.8, 112.3], "iao_charge": -0.06, "iao_charge_in_the_clean_stack": -0.17}, {"atom": "As64", "bonds_angstrom": {"As59": 2.477, "As43": 2.491, "As48": 2.518}, "bond_angles_degrees": [102.8, 105.5, 106.9], "iao_charge": 0.13, "iao_charge_in_the_clean_stack": -0.17}, {"atom": "As43", "bonds_angstrom": {"As64": 2.491, "Ga36": 2.493, "Ga52": 2.549, "In35": 2.674}, "bond_angles_degrees": [104.9, 106.4, 106.6, 109.8, 112.7, 115.7], "iao_charge": -0.06, "iao_charge_in_the_clean_stack": -0.17}, {"atom": "Ga56", "bonds_angstrom": {"As46": 2.493, "As61": 2.502, "As47": 2.56}, "bond_angles_degrees": [103.0, 105.5, 108.0], "iao_charge": 0.01, "iao_charge_in_the_clean_stack": 0.1}, {"atom": "In67", "bonds_angstrom": {"As78": 2.738, "As75": 2.862, "As57": 2.906}, "bond_angles_degrees": [81.9, 92.0, 92.5], "iao_charge": 0.13, "iao_charge_in_the_clean_stack": 0.24}, {"atom": "Ga72", "bonds_angstrom": {"As80": 2.45, "As79": 2.489, "As63": 2.55}, "bond_angles_degrees": [102.4, 108.4, 109.7], "iao_charge": 0.03, "iao_charge_in_the_clean_stack": 0.1}], "distances_across_the_defect_angstrom": {"As59–As64": 2.48, "As64–As43": 2.49, "As48–As64": 2.52, "As59–As43": 3.88, "As59–As48": 3.98, "As48–As43": 4.03}, "new_bonds_angstrom": {"As43–As64": 2.49, "As48–As64": 2.52, "As59–As64": 2.48}, "broken_bonds_angstrom": {"Ga56–As64": 3.97, "As64–In67": 3.46, "As64–Ga72": 4.09}, "largest_move_of_a_host_atom_angstrom": {"within 5 Å": 2.53, "beyond": 0.18}, "hirshfeld_spins": {"Ga56": 0.21, "Ga72": 0.15, "In67": 0.07, "As46": 0.07}, "hyperfine_couplings_MHz": [{"atom": "Ga56", "isotope": "Ga-69", "isotropic": 1327.8, "principal_values": [1283.6, 1288.6, 1411.3]}, {"atom": "Ga72", "isotope": "Ga-69", "isotropic": 639.3, "principal_values": [603.1, 606.9, 707.7]}, {"atom": "In67", "isotope": "In-115", "isotropic": -527.4, "principal_values": [-559.5, -549.8, -472.9]}, {"atom": "As46", "isotope": "As-75", "isotropic": 119.0, "principal_values": [97.4, 100.1, 159.5]}], "localised_orbitals": [{"eV": 0.26, "spin": "up", "filling": 1.0, "share_on_the_near_atoms": 0.43, "largest_shares": {"Ga56": 0.16, "Ga72": 0.12, "In67": 0.07, "As46": 0.06}}, {"eV": 0.84, "spin": "down", "filling": 0.0, "share_on_the_near_atoms": 0.45, "largest_shares": {"Ga56": 0.17, "Ga72": 0.11, "In67": 0.07, "As46": 0.05}}, {"eV": 1.29, "spin": "up", "filling": 0.0, "share_on_the_near_atoms": 0.45, "largest_shares": {"As64": 0.11, "As48": 0.08, "Ga54": 0.04, "As43": 0.04}}, {"eV": 1.32, "spin": "down", "filling": 0.0, "share_on_the_near_atoms": 0.44, "largest_shares": {"As64": 0.11, "As48": 0.07, "Ga54": 0.04, "As43": 0.04}}], "included_correction_for_periodic_images_eV": -0.01, "near_atoms_angstrom": {"As64": [0.03, -0.11, 0.09], "As48": [-1.38, 1.37, -1.38], "As59": [1.55, 1.42, 1.31], "As43": [1.58, -1.35, -1.41], "In67": [-0.74, -2.44, 2.53], "Ga56": [-2.7, -2.99, 0.16], "Ga68": [2.84, -0.11, 2.86], "Ga54": [-2.85, 2.85, 0.1], "Ga40": [-2.85, -0.08, -2.87], "In65": [-0.01, 2.87, 2.94], "Ga52": [2.91, -2.94, 0.08], "Ga72": [-2.8, -0.18, 3.05], "In35": [0.06, -2.94, -2.92], "In33": [0.09, 2.96, -2.91], "Ga36": [3.04, 0.05, -2.86], "Ga50": [3.03, 2.94, -0.05], "As47": [-4.17, -1.51, -1.34], "As63": [-4.19, 1.34, 1.55], "As57": [1.38, -4.18, 1.55], "As75": [1.36, -1.53, 4.25], "As46": [-1.52, -4.45, -1.47], "As80": [-1.6, 1.43, 4.46], "As78": [-1.57, -4.32, 4.34], "As61": [-4.3, -4.41, 1.46], "As79": [-4.3, -1.52, 4.51]}}, "change of HSE06's formation energy in a cell of twice the area, eV": 0.17, "higher_forms_without_the_electronic_search": {"HSE06": [{"eV_higher": 0.29, "net_spin_moment_mu_B": 1}], "r²SCAN": [{"eV_higher": 0.07, "net_spin_moment_mu_B": 1}, {"eV_higher": 0.15, "net_spin_moment_mu_B": 1, "new_bonds_angstrom": {"In33–Ga54": 2.91, "As43–As48": 2.48, "As48–As59": 2.5, "As48–As64": 2.52}, "broken_bonds_angstrom": {"In33–As48": 3.56, "Ga40–As48": 4.08, "As48–Ga54": 3.99}}, {"eV_higher": 0.28, "net_spin_moment_mu_B": 1, "new_bonds_angstrom": {"In35–Ga52": 2.94, "As43–As48": 2.48, "As43–As59": 2.52, "As43–As64": 2.51}, "broken_bonds_angstrom": {"In35–As43": 3.56, "Ga36–As43": 4.02, "As43–Ga52": 4.02}}]}}, {"charge": "−1", "formation_energy_eV": {"HSE06": 3.89, "HISS": 4.56, "r²SCAN": 3.54}, "in_HSE06": {"net_spin_moment_mu_B": 2, "atoms": [{"atom": "As59", "bonds_angstrom": {"Ga50": 2.474, "Ga68": 2.477, "In65": 2.654}, "bond_angles_degrees": [99.3, 100.8, 104.4], "iao_charge": -0.19, "iao_charge_in_the_clean_stack": -0.17}, {"atom": "As48", "bonds_angstrom": {"Ga40": 2.49, "Ga54": 2.491, "In33": 2.638}, "bond_angles_degrees": [106.9, 108.4, 113.5], "iao_charge": -0.06, "iao_charge_in_the_clean_stack": -0.17}, {"atom": "As64", "bonds_angstrom": {"Ga56": 2.46, "Ga72": 2.469, "In67": 2.641}, "bond_angles_degrees": [99.2, 101.3, 104.2], "iao_charge": -0.21, "iao_charge_in_the_clean_stack": -0.17}, {"atom": "As43", "bonds_angstrom": {"Ga36": 2.47, "Ga52": 2.488, "In35": 2.654}, "bond_angles_degrees": [106.3, 106.9, 111.0], "iao_charge": -0.07, "iao_charge_in_the_clean_stack": -0.17}], "distances_across_the_defect_angstrom": {"As59–As43": 3.53, "As48–As64": 3.65, "As59–As64": 3.73, "As64–As43": 3.89, "As59–As48": 3.91, "As48–As43": 4.17}, "largest_move_of_a_host_atom_angstrom": {"within 5 Å": 0.45, "beyond": 0.12}, "hirshfeld_spins": {"As48": 0.52, "As43": 0.46, "As59": 0.13, "As64": 0.09}, "hyperfine_couplings_MHz": [{"atom": "As43", "isotope": "As-75", "isotropic": 184.1, "principal_values": [103.4, 106.4, 342.4]}, {"atom": "As48", "isotope": "As-75", "isotropic": 154.7, "principal_values": [64.8, 67.3, 332.1]}, {"atom": "As59", "isotope": "As-75", "isotropic": 166.7, "principal_values": [147.3, 149.3, 203.5]}, {"atom": "As64", "isotope": "As-75", "isotropic": 114.6, "principal_values": [101.3, 103.3, 139.2]}], "localised_orbitals": [{"eV": -0.44, "spin": "up", "filling": 1.0, "share_on_the_near_atoms": 0.38, "largest_shares": {"As64": 0.11, "As48": 0.06, "As59": 0.04, "As58": 0.04}}, {"eV": -0.39, "spin": "up", "filling": 1.0, "share_on_the_near_atoms": 0.49, "largest_shares": {"As59": 0.15, "As64": 0.12, "As43": 0.05, "Ga50": 0.03}}, {"eV": -0.35, "spin": "down", "filling": 1.0, "share_on_the_near_atoms": 0.42, "largest_shares": {"As64": 0.13, "As59": 0.09, "As43": 0.04, "As58": 0.03}}, {"eV": 0.51, "spin": "down", "filling": 0.0, "share_on_the_near_atoms": 0.65, "largest_shares": {"As43": 0.2, "As48": 0.13, "As59": 0.09, "As64": 0.05}}, {"eV": 0.74, "spin": "down", "filling": 0.0, "share_on_the_near_atoms": 0.67, "largest_shares": {"As48": 0.29, "As43": 0.18, "As45": 0.05}}], "included_correction_for_periodic_images_eV": 0.04, "near_atoms_angstrom": {"As59": [1.44, 1.2, 1.13], "As64": [-1.4, -1.22, 1.19], "As43": [1.59, -1.36, -1.29], "As48": [-1.57, 1.38, -1.37], "In65": [0.09, 2.75, 2.81], "In67": [-0.05, -2.79, 2.84], "Ga68": [2.88, 0.01, 2.76], "Ga72": [-2.88, -0.11, 2.83], "Ga56": [-2.86, -2.85, 0.07], "In35": [0.05, -2.88, -2.84], "In33": [0.01, 2.91, -2.82], "Ga36": [2.99, 0.01, -2.8], "Ga50": [2.94, 2.85, 0.08], "Ga54": [-2.93, 2.89, 0.06], "Ga40": [-2.93, -0.04, -2.9], "Ga52": [2.98, -2.92, 0.05], "As47": [-4.32, -1.49, -1.45]}}, "change of HSE06's formation energy in a cell of twice the area, eV": 0.1, "higher_forms_without_the_electronic_search": {"HSE06": [{"eV_higher": 0.23, "net_spin_moment_mu_B": 0}], "r²SCAN": [{"eV_higher": 0.1, "net_spin_moment_mu_B": 0}, {"eV_higher": 0.38, "net_spin_moment_mu_B": 0, "new_bonds_angstrom": {"As43–As59": 2.54, "As48–As59": 2.51, "Ga50–In65": 2.81, "As59–As64": 2.5, "In65–Ga68": 2.81}, "broken_bonds_angstrom": {"Ga50–As59": 3.95, "As59–In65": 3.23, "As59–Ga68": 3.93, "As62–In65": 3.13, "In65–As80": 3.05}}, {"eV_higher": 0.41, "net_spin_moment_mu_B": 0, "new_bonds_angstrom": {"As43–As64": 2.5, "As48–As64": 2.53, "Ga56–In67": 2.81, "As59–As64": 2.49, "In67–Ga72": 2.79}, "broken_bonds_angstrom": {"Ga56–As64": 3.88, "As57–In67": 3.14, "As64–In67": 3.27, "As64–Ga72": 4.04, "In67–As75": 3.04}}]}}, {"charge": "−2", "formation_energy_eV": {"HSE06": 4.24, "HISS": 5.12, "r²SCAN": 3.72}, "in_HSE06": {"net_spin_moment_mu_B": 1, "atoms": [{"atom": "As59", "bonds_angstrom": {"Ga68": 2.462, "Ga50": 2.484, "In65": 2.641}, "bond_angles_degrees": [99.4, 99.6, 104.0], "iao_charge": -0.19, "iao_charge_in_the_clean_stack": -0.17}, {"atom": "As48", "bonds_angstrom": {"Ga40": 2.452, "Ga54": 2.466, "In33": 2.599}, "bond_angles_degrees": [99.9, 102.3, 105.0], "iao_charge": -0.2, "iao_charge_in_the_clean_stack": -0.17}, {"atom": "As64", "bonds_angstrom": {"Ga72": 2.459, "Ga56": 2.465, "In67": 2.608}, "bond_angles_degrees": [100.2, 101.8, 102.7], "iao_charge": -0.21, "iao_charge_in_the_clean_stack": -0.17}, {"atom": "As43", "bonds_angstrom": {"Ga36": 2.473, "Ga52": 2.491, "In35": 2.648}, "bond_angles_degrees": [107.8, 108.1, 112.6], "iao_charge": -0.05, "iao_charge_in_the_clean_stack": -0.17}], "distances_across_the_defect_angstrom": {"As48–As64": 3.54, "As59–As43": 3.56, "As59–As64": 3.67, "As59–As48": 3.72, "As64–As43": 3.91, "As48–As43": 4.0}, "largest_move_of_a_host_atom_angstrom": {"within 5 Å": 0.48, "beyond": 0.14}, "hirshfeld_spins": {"As43": 0.5}, "hyperfine_couplings_MHz": [{"atom": "As43", "isotope": "As-75", "isotropic": 324.8, "principal_values": [148.2, 150.1, 676.2]}, {"atom": "As59", "isotope": "As-75", "isotropic": 201.5, "principal_values": [185.4, 187.5, 231.6]}, {"atom": "As42", "isotope": "As-75", "isotropic": 23.6, "principal_values": [2.4, 3.3, 65.2]}, {"atom": "As48", "isotope": "As-75", "isotropic": 35.6, "principal_values": [23.0, 23.6, 60.1]}], "localised_orbitals": [{"eV": -0.11, "spin": "up", "filling": 1.0, "share_on_the_near_atoms": 0.44, "largest_shares": {"As59": 0.13, "As64": 0.11, "As43": 0.03, "Ga50": 0.03}}, {"eV": 0.06, "spin": "up", "filling": 1.0, "share_on_the_near_atoms": 0.35, "largest_shares": {"As43": 0.08, "As64": 0.06, "As59": 0.06, "As48": 0.03}}, {"eV": 0.2, "spin": "up", "filling": 1.0, "share_on_the_near_atoms": 0.5, "largest_shares": {"As48": 0.21, "As64": 0.09, "As45": 0.04, "As30": 0.04}}, {"eV": 0.22, "spin": "down", "filling": 1.0, "share_on_the_near_atoms": 0.55, "largest_shares": {"As48": 0.21, "As64": 0.11, "As59": 0.05, "As31": 0.04}}, {"eV": 0.9, "spin": "down", "filling": 0.0, "share_on_the_near_atoms": 0.66, "largest_shares": {"As43": 0.4}}], "included_correction_for_periodic_images_eV": 0.18, "near_atoms_angstrom": {"As59": [1.42, 1.15, 1.15], "As64": [-1.34, -1.26, 1.24], "As48": [-1.4, 1.24, -1.27], "As43": [1.6, -1.4, -1.33], "In65": [0.1, 2.74, 2.79], "Ga68": [2.88, 0.01, 2.77], "Ga56": [-2.84, -2.83, 0.08], "Ga72": [-2.86, -0.13, 2.82], "Ga54": [-2.86, 2.82, -0.07], "In33": [-0.11, 2.89, -2.8], "In67": [-0.06, -2.84, 2.87], "In35": [0.02, -2.87, -2.86], "Ga50": [2.91, 2.83, 0.08], "Ga40": [-2.88, 0.1, -2.86], "Ga36": [2.98, 0.03, -2.81], "Ga52": [2.98, -2.93, 0.07], "As47": [-4.28, -1.45, -1.47]}}, "change of HSE06's formation energy in a cell of twice the area, eV": 0.07}, {"charge": "−3", "formation_energy_eV": {"HSE06": 4.88, "HISS": 5.98, "r²SCAN": 4.18}, "in_HSE06": {"net_spin_moment_mu_B": 0, "atoms": [{"atom": "As59", "bonds_angstrom": {"Ga68": 2.456, "Ga50": 2.484, "In65": 2.608}, "bond_angles_degrees": [100.4, 101.2, 103.1], "iao_charge": -0.19, "iao_charge_in_the_clean_stack": -0.17}, {"atom": "As48", "bonds_angstrom": {"Ga54": 2.452, "Ga40": 2.457, "In33": 2.602}, "bond_angles_degrees": [100.2, 101.5, 105.4], "iao_charge": -0.2, "iao_charge_in_the_clean_stack": -0.17}, {"atom": "As64", "bonds_angstrom": {"Ga72": 2.452, "Ga56": 2.474, "In67": 2.608}, "bond_angles_degrees": [101.2, 101.3, 103.3], "iao_charge": -0.19, "iao_charge_in_the_clean_stack": -0.17}, {"atom": "As43", "bonds_angstrom": {"Ga36": 2.445, "Ga52": 2.448, "In35": 2.609}, "bond_angles_degrees": [101.1, 101.1, 104.1], "iao_charge": -0.2, "iao_charge_in_the_clean_stack": -0.17}], "distances_across_the_defect_angstrom": {"As59–As43": 3.45, "As48–As64": 3.49, "As59–As64": 3.66, "As59–As48": 3.69, "As64–As43": 3.71, "As48–As43": 3.82}, "largest_move_of_a_host_atom_angstrom": {"within 5 Å": 0.44, "beyond": 0.11}, "localised_orbitals": [{"eV": 0.01, "spin": "both", "filling": 1.0, "share_on_the_near_atoms": 0.37, "largest_shares": {"As64": 0.08, "As59": 0.06, "As43": 0.05, "As47": 0.05}}, {"eV": 0.15, "spin": "both", "filling": 1.0, "share_on_the_near_atoms": 0.43, "largest_shares": {"As64": 0.12, "As59": 0.11, "Ga50": 0.03, "As41": 0.03}}, {"eV": 0.41, "spin": "both", "filling": 1.0, "share_on_the_near_atoms": 0.58, "largest_shares": {"As48": 0.12, "As59": 0.1, "As64": 0.1, "As43": 0.08}}, {"eV": 0.52, "spin": "both", "filling": 1.0, "share_on_the_near_atoms": 0.53, "largest_shares": {"As43": 0.17, "As48": 0.13, "As42": 0.05, "As45": 0.04}}], "included_correction_for_periodic_images_eV": 0.42, "near_atoms_angstrom": {"As59": [1.37, 1.21, 1.19], "As64": [-1.36, -1.23, 1.24], "As48": [-1.41, 1.24, -1.23], "As43": [1.44, -1.29, -1.19], "Ga68": [2.86, 0.02, 2.74], "In65": [0.1, 2.8, 2.82], "In33": [-0.1, 2.86, -2.78], "Ga56": [-2.83, -2.83, 0.06], "Ga36": [2.91, -0.1, -2.75], "In67": [-0.06, -2.83, 2.83], "In35": [0.14, -2.85, -2.82], "Ga72": [-2.87, -0.12, 2.81], "Ga40": [-2.86, 0.09, -2.85], "Ga54": [-2.87, 2.84, -0.08], "Ga50": [2.89, 2.83, 0.08], "Ga52": [2.92, -2.89, -0.08], "As47": [-4.29, -1.45, -1.47]}}, "change of HSE06's formation energy in a cell of twice the area, eV": -0.03}], "agreement_of_the_functionals": {"formation_energies_of_one_sign": "7 of 7"}, "run_times": ["r²SCAN relaxation in our DFT code, 64 runs (261 to 262 atoms): 164 to 1,699 s each on 16 vCPUs (AMD EPYC, AMD EPYC 9755, Intel Xeon, Intel Xeon 6975P-C, Intel Xeon Platinum 8488C).", "search of the defect's forms with the learned potential PET-MAD, 2 runs (261 atoms): 451 to 529 s each on 16 vCPUs (AMD EPYC).", "r²SCAN single point with a search for lower states in our DFT code, 8 runs (261 to 262 atoms): 114 to 592 s each on 32 vCPUs (AMD EPYC, Intel Xeon).", "r²SCAN rough single points on the proposed forms in our DFT code, 8 runs (261 atoms): 146 to 609 s each on 16 vCPUs (AMD EPYC, Intel Xeon).", "relaxations with a learned potential, and not DFT, 12 runs (261 atoms): 5 to 12 s each on one shared H100.", "HSE06 relaxation in our DFT code, 15 runs (261 to 262 atoms): 261 to 3,514 s each on 32 vCPUs (AMD EPYC, Intel Xeon).", "HSE06 single point with a search for lower states in our DFT code (262 atoms): 55 s on one H200.", "HSE06 single point with a search for lower states in our DFT code, 16 runs (261 atoms): 55 to 108 s each on one H100.", "HISS single point with a search for lower states in our DFT code, 8 runs (261 to 262 atoms): 69 to 118 s each on one H100.", "TASK single point with a search for lower states in our DFT code, 7 runs (261 atoms): 15 to 31 s each on one H100.", "TASK single point with a search for lower states in our DFT code (262 atoms): 143 s on 32 vCPUs (AMD EPYC).", "r²SCAN relaxation in our DFT code (262 atoms): 14 s on one H100.", "HSE06 relaxation in our DFT code (524 atoms): 81 s on one H200.", "HSE06 relaxation in our DFT code, 7 runs (523 atoms): 64 to 189 s each on one H100."]}